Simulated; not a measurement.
{"formula": "La2PdCu3Al4", "space_group": "P-4m2", "property": "Bader charges", "method": {"name": "r²SCAN, with Bader's analysis of the density", "program": "our DFT code", "known_error": "In our tests on over 100 crystals, our DFT code's and VASP's mean charges of an element differed by 0.01 e in the median, and by about 0.3 e at most, in perchlorates, where our DFT code's match a calculation with all the electrons."}, "notes": ["Sites are numbered by element in the order of the structure's list, and are given only where an element's atoms differ by 0.05 e or more.", "A Bader charge is not an oxidation state: in a salt it's usually smaller, and in an alloy it also counts how the atoms share the space.", "Our own script averages the atoms' charges, and gives any maximum of the density on a bond between two like atoms of a non-metal or metalloid to those atoms.", "Electrons between the atoms, as in an electride, count as an atom's unless the density has a maximum there."], "values": {"mean_charges_e": {"La": 1.49, "Pd": -1.91, "Cu": -1.7, "Al": 1.0}, "charges_of_unlike_sites_e": {"Cu1": -1.13, "Cu2": -1.98, "Al1": 0.91, "Al2": 0.89, "Al3": 1.11}, "mean_basin_volumes_Å3": {"La": 22.2, "Pd": 26.1, "Cu": 23.2, "Al": 12.3}}, "structure": {"cell": {"a": 4.303, "c": 10.227}, "sites": [["La", "2g", 0, 0.5, 0.25], ["Pd", "1a", 0, 0, 0], ["Cu", "1b", 0.5, 0.5, 0], ["Cu", "2g", 0, 0.5, 0.6292], ["Al", "1c", 0.5, 0.5, 0.5], ["Al", "1d", 0, 0, 0.5], ["Al", "2g", 0, 0.5, 0.875]], "relaxed_in": "r²SCAN", "starting_structure": "a calculated one from the Alexandria database"}, "ground_state": {"method": "r²SCAN", "program": "our DFT code", "energy_above_hull_meV_per_atom": 46, "magnetic_order": "none"}, "run_times": {"this_property": ["Our DFT code, r²SCAN single point with Bader charges (10 atoms, 486 k-points): 49 s on 4 vCPUs (AMD EPYC)."]}}